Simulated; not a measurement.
{"formula": "Sn2Sb2Te5", "space_group": "P-3m1", "property": "Mössbauer parameters", "of": {"nucleus": "119Sn"}, "method": {"name": "r²SCAN+rVV10", "program": "dft", "known_error": "In our tests its isomer shifts missed 27 measured ones by 0.12 mm/s on average, and its splittings were typically a quarter off, and too large for tin(II)."}, "notes": ["The parameters are for atoms at rest. Velocities are for the γ ray of 23.87 keV. The splitting has the sign of eQVzz, for the excited level's tabulated quadrupole moment Q of −132 mb (Stone, IAEA, INDC(NDS)-0833, 2021).", "The isomer shift is against CaSnO₃ or SnO₂, from the density at the nucleus by a straight line that is fitted to the measured shifts of 27 sites. How well it ranks similar crystals hasn't been tested.", "Spin–orbit coupling is left out, which can move the gradients at and beside Sn, Sb and Te. In our tests it moved some heavy elements' by next to nothing, and Bi's in Bi₂Se₃ by over half.", "The remaining notes are on the crystal's structure and ground state.", "Without spin–orbit coupling, a narrow gap in r²SCAN+rVV10 of a compound of Sb, Te, Hg or Tl can be too wide as well as too narrow.", "With spin–orbit coupling a gap in r²SCAN+rVV10 is usually too narrow, so it needn't be nearer the real one than the gap without."], "values": {"sites": {"Sn": {"isomer_shift_mm_per_s": 3.45, "quadrupole_splitting_mm_per_s": -0.01, "Vzz_1e21_V_per_m2": 0.141, "asymmetry": 0, "Vzz_axis": "along c"}}}, "structure": {"cell": {"a": 4.369, "c": 17.587}, "sites": [["Sn", "2d", "1/3", "2/3", 0.1076], ["Sb", "2c", 0, 0, 0.3246], ["Te", "1a", 0, 0, 0], ["Te", "2d", "1/3", "2/3", 0.4179], ["Te", "2d", "1/3", "2/3", 0.7872]], "relaxed_in": "r²SCAN+rVV10", "starting_structure": "a calculated one, made by putting other elements into a structure from the Materials Project or the Crystallography Open Database and relaxing it with the learned potential PET-OMat"}, "ground_state": {"method": "r²SCAN+rVV10", "program": "dft", "energy_above_hull_meV_per_atom": 2, "magnetic_order": "none"}, "notes_on_the_results": {"notes": ["By Löwdin's projections, Sn's valence shell holds 1.86 s and 1.99 p electrons, of which the p orbital along the axis of Vzz holds 0.67 electrons, and the two across it 0.66 each on average. These counts move charge from anions to cations, so they compare only between sites with like neighbours, and to about 0.03 electron. In our tests an imbalance of under 0.2 electron followed the gradient poorly. In a few test crystals an s electron was worth about +3.6 mm/s of shift, and a p electron −0.4."]}, "run_times": {"this_property": ["r²SCAN+rVV10 single point with electric field gradients (9 atoms, 225 k-points): 19 s on 4 vCPUs (AMD EPYC).", "r²SCAN+rVV10 single point (9 atoms, 225 k-points): 24 s on 4 vCPUs (AMD EPYC).", "Together these used 2.9 vCPU-minutes."]}}